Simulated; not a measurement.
{"formula": "K2ReS4", "space_group": "P2_1/m", "property": "plasma frequency and Fermi velocity", "method": {"name": "r²SCAN+rVV10", "program": "The DFT code and BoltzTraP2 26.3.1", "known_error": "In our tests on 28 metals, its plasma frequencies missed the measured ones by 13% in the median and were mostly too high, most of all in the magnets Fe and FeSn, at 1.7 and 2.6 times the measured."}, "notes": ["BoltzTraP2 interpolated the bands from 1162 irreducible k-points. The sums over the Fermi surface are at 300 K, without spin–orbit coupling. The plasma frequency is Drude's, unscreened. All electrons are taken to have one mean free path λ, which isn't calculated. Correlations that make electrons heavier are left out.", "These are the figures of the magnetic order that is given, and can change much with that order.", "The remaining notes are on the crystal's structure and ground state.", "The magnetic orders were compared without spin–orbit coupling, which is strong on Re, and can change which is lowest.", "r²SCAN+rVV10 can give a metal moments that are too large, or that the real one lacks, and can choose the wrong order."], "structure": {"cell": {"a": 6.485, "b": 6.701, "c": 9.249, "beta": 110.4}, "sites": [["K", "2e", 0.1452, 0.25, 0.3947], ["K", "2e", 0.2963, 0.25, 0.9817], ["Re", "2e", 0.6741, 0.25, 0.7722], ["S", "2e", 0.827, 0.25, 0.0244], ["S", "2e", 0.918, 0.25, 0.6593], ["S", "4f", 0.4632, 0.5086, 0.7012]], "relaxed_in": "r²SCAN+rVV10", "starting_structure": "a calculated one from the Alexandria database"}, "values": {"plasma_frequency_eV": 0.9, "rms_fermi_velocity_1e5_m_per_s": 1.45, "resistivity_times_mean_free_path_1e-16_ohm_m2": 94.6, "lowest_plasma_frequency_eV": 0.61, "highest_plasma_frequency_eV": 1.19, "resistivity_times_mean_free_path_along_best_axis_1e-16_ohm_m2": 59.1, "resistivity_times_mean_free_path_along_worst_axis_1e-16_ohm_m2": 187, "spin_polarisation_of_current_percent": 100}, "ground_state": {"method": "r²SCAN+rVV10", "program": "dft", "energy_above_hull_meV_per_atom": 43, "magnetic_order": "ferromagnetic"}, "notes_on_the_results": {"notes": ["The plasma frequency is 1.19 eV along b, 0.81 at 9° from c and 0.61 at 9° from the normal to the bc plane, with a root mean square of 0.90.", "The resistivity times λ is 59.1 × 10⁻¹⁶ Ω m² along b, 106 at 12° from c and 187 at 12° from the normal to the bc plane, with a harmonic mean of 94.6.", "The mean plasma frequency is 0.90 eV for the majority spin and 0.00 eV for the minority spin, which add in squares. In these sums the two spins have 0.40 and 0.00 states per eV and atom. With one relaxation time, the current's spin polarisation is 100%, in favour of the majority spin."]}, "run_times": {"this_property": ["r²SCAN+rVV10 single point with band energies, 8 runs (14 atoms, 240 k-points, spin-polarised): from 48 s (bands at 165 k-points) to 2.0 min (bands at 432 k-points) on 16 vCPUs (Intel Xeon), summing to 10 min.", "BoltzTraP2, band interpolation and Boltzmann transport, 4 runs (14 atoms, 6 bands): from 2 s (63 irreducible k-points) to 10 s (1,162 irreducible k-points) on 4 vCPUs (AMD EPYC), summing to 17 s.", "Together these used 2.7 vCPU-hours."]}}